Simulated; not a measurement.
{"formula": "Gd2Cu2Cd", "space_group": "P4/mbm", "property": "electric field gradients and quadrupole couplings", "method": {"name": "r²SCAN", "program": "dft", "known_error": "In our tests on 74 crystals, none a known magnet or with a U, 83 quadrupole couplings lay typically 10% from the measured ones, but small ones can be far off, and in four salts with nearly degenerate d orbitals Fe's Mössbauer splittings were mostly 1.6 to 3 times too large."}, "notes": ["The gradients are for atoms at rest. Vzz is the tensor's principal value of largest size. A coupling is the size of eQVzz/h, for the isotope's tabulated quadrupole moment Q (Stone, IAEA, INDC(NDS)-0833, 2021).", "Spin–orbit coupling is left out, which can move the gradients at and beside Gd. In our tests it moved some heavy elements' by next to nothing, and Bi's in Bi₂Se₃ by over half.", "The gradient at Gd is less sure than the known error says: in our tests on three metals, Gd's was 0.4 to 1.6 times the measured one.", "The gradients are those of the magnetic state, whose order, uneven filling of the orbitals or slight distortion can give a site a gradient or an asymmetry that the structure's symmetry forbids. Where it makes a site's atoms differ, the largest is given. An NQR line leaves out the hyperfine field of that order, which would split it.", "The remaining notes are on the crystal's structure and ground state.", "r²SCAN can choose the wrong magnetic order in a metal."], "caution": "Some of these results are doubtful; see the notes after them.", "values": {"sites": {"Gd": {"Vzz_1e21_V_per_m2": 5.54, "asymmetry": 0.93, "isotope": "155Gd", "quadrupole_coupling_size_MHz": 170, "highest_NQR_line_MHz": 96.6}, "Cu": {"Vzz_1e21_V_per_m2": 4.19, "asymmetry": 0.39, "Vzz_axis": "along c", "isotope": "63Cu", "quadrupole_coupling_size_MHz": 22.3, "highest_NQR_line_MHz": 11.4}, "Cd": {"Vzz_1e21_V_per_m2": 9.25, "asymmetry": 0.0}}}, "structure": {"cell": {"a": 7.525, "c": 3.798}, "sites": [["Gd", "4g", 0.1742, 0.6742, 0], ["Cu", "4h", 0.3807, 0.8807, 0.5], ["Cd", "2b", 0, 0, 0.5]], "relaxed_in": "r²SCAN", "starting_structure": "a calculated one from the Open Quantum Materials Database"}, "ground_state": {"method": "r²SCAN", "program": "dft", "energy_above_hull_meV_per_atom": 11, "magnetic_order": "ferromagnetic"}, "notes_on_the_results": {"notes": ["By Löwdin's projections, Cu's d orbitals hold 9.70 electrons, and dxy + dx²−y² − (dxz + dyz)/2 − dz² is +0.01, with z along the axis of Vzz. These counts move charge from anions to cations, so they compare only between sites with like neighbours, and to about 0.03 electron. A positive imbalance makes Vzz more positive, but uneven p orbitals, which aren't counted, often outweigh it.", "At Gd and Cd, a coarser mesh of k-points may change the gradient by up to a quarter, or by 0.04 × 10²¹ V/m² where it is small.", "Where the asymmetry is near 1, Vzz's sign and axis say little.", "The remaining notes are on the crystal's structure and ground state.", "The crystal lies 11 meV per atom above another structure of this formula, one built by analogy with a form of Nd₂Cu₂Cd, in space group Cmmm."]}, "run_times": {"this_property": ["r²SCAN single point with electric field gradients, 2 runs (10 atoms, spin-polarised): 69 s (882 k-points) and 1.9 min (1,792 k-points) on 16 vCPUs (AMD EPYC).", "r²SCAN single point (10 atoms, 400 k-points, spin-polarised): 51 s on 16 vCPUs (AMD EPYC).", "Together these used 62 vCPU-minutes."]}}